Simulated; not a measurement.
{"formula": "Na3PaNb2N6", "space_group": "C2/m", "property": "spin–orbit splittings at the band edges", "method": {"name": "r²SCAN with spin–orbit coupling", "program": "dft", "known_error": "In our tests on 11 semiconductors with no atom heavier than tellurium, r²SCAN's split-off energies were typically 5% under the measured ones (in Carrier and Wei, arXiv:cond-mat/0403409), while its gaps are usually too narrow, and its spin splittings have had only one test against measurement (Sakano et al., arXiv:1205.3005)."}, "notes": ["The bands, and so the gap, were made self-consistent with spin–orbit coupling, with no atom moved.", "The crystal has an inversion, which with time reversal keeps every level twofold, so no band's spins are split.", "Coordinates of k are in the reciprocal axes of the conventional cell.", "The remaining notes are on the crystal's structure and ground state.", "Few compounds of Pa have been made, so a missing competing phase is likelier than usual.", "The gap in r²SCAN is typically 20 to 30% too narrow, by our tests."], "values": {"r²SCAN_gap_without_the_coupling_eV": 1.51, "r²SCAN_gap_with_the_coupling_eV": 1.48, "valence_top_at": "zone-boundary point k = (0.5, 0.5, −0.5)", "conduction_bottom_at": "zone-boundary point k = (0, 0, 0.5)", "valence_spin_splitting_meV": 0, "valence_spin_splitting_coefficient_α_eV_Å": 0, "conduction_spin_splitting_meV": 0, "conduction_spin_splitting_coefficient_α_eV_Å": 0}, "structure": {"cell": {"a": 14.714, "b": 3.254, "c": 6.827, "beta": 106.24}, "sites": [["Na", "2a", 0, 0, 0], ["Na", "4i", 0.3271, 0, 0.6652], ["Pa", "2c", 0, 0, 0.5], ["Nb", "4i", 0.3312, 0, 0.1518], ["N", "4i", 0.1576, 0, 0.6308], ["N", "4i", 0.1809, 0, 0.0542], ["N", "4i", 0.4783, 0, 0.259]], "relaxed_in": "r²SCAN", "starting_structure": "a calculated one from the Alexandria database"}, "ground_state": {"method": "r²SCAN", "program": "dft", "energy_above_hull_meV_per_atom": 49, "magnetic_order": "none"}, "notes_on_the_results": {"notes": ["Without the coupling, neither edge is a threefold level that lies clear of the other bands, so no split-off energy is given."]}, "run_times": {"this_property": ["r²SCAN+SOC single point with band energies (12 atoms, 64 k-points, with a search for the band edges over many further k-points): 11 s on 16 vCPUs (Intel Xeon)."]}}